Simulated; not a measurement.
{"formula": "BaAuP", "space_group": "P2_13", "property": "relaxed structure and formation energy", "method": {"name": "r²SCAN+rVV10", "program": "dft"}, "notes": ["A learned potential took the relaxation's first steps, and DFT finished it. No distortion of lower symmetry was looked for, except any that an order of spins or orbitals brings, so the crystal may be unstable against one.", "The values with spin–orbit coupling rest on a further run, with no atom moved. All the others leave it out.", "The hull is built from a list of measured and predicted phases of these elements, in the same method. Most of those were relaxed by a learned potential and then loosely by DFT, which in a few left the potential's cell as it was.", "In our tests the cohesive energies of 22 transition metals missed by 0.4 eV per atom on average, and a compound carries its elements' errors in proportion.", "The formation energy is relative to bcc Ba, fcc Au and black P (measured enthalpies usually start from red P or else from white P, which lies higher).", "With spin–orbit coupling a gap in r²SCAN+rVV10 is usually too narrow, so it needn't be nearer the real one than the gap without."], "caution": "Some of these results are doubtful; see the notes after them.", "structure": {"cell": {"a": 6.736}, "sites": [["Ba", "4a", 0.0928, 0.0928, 0.0928], ["Au", "4a", 0.3966, 0.3966, 0.3966], ["P", "4a", 0.8138, 0.8138, 0.8138]], "relaxed_in": "r²SCAN+rVV10", "before_relaxation": {"source": "a calculated one from the Alexandria database", "space_group": "P2_13", "cell": {"a": 6.841}, "sites": [["Ba", "4a", 0.087, 0.087, 0.087], ["Au", "4a", 0.3978, 0.3978, 0.3978], ["P", "4a", 0.8128, 0.8128, 0.8128]]}}, "values": {"formation_energy_eV_per_atom": -0.98, "energy_above_hull_meV_per_atom": 59, "cohesive_energy_eV_per_atom": 4.18, "band_gap_eV": 0.75, "gap_is_direct": false, "least_direct_gap_eV": 0.89, "density_g_per_cm3": 7.94, "volume_Å3_per_atom": 25.47, "magnetic_order": "none", "formation_energy_with_spin_orbit_eV_per_atom": -0.989, "band_gap_with_spin_orbit_eV": 0.57, "least_direct_gap_with_spin_orbit_eV": 0.71, "dimensions_of_bonding": 3, "is_polar": false, "nearest_neighbours_Å": {"Au–P": 2.47, "Ba–P": 3.18}, "neighbours": {"Ba": "4 P (3 at 3.18 and 1 at 3.25 Å) [BaP₄, all to one side, with angles of 84 and 119°]", "Au": "3 P at 2.47 Å [AuP₃ trigonal plane]", "P": "3 Au at 2.47 Å and 4 Ba (3 at 3.18 and 1 at 3.25 Å)"}, "shortest_distances_of_other_pairs_Å": {"Ba–Au": 3.55}, "lowest_mixture_of_other_formulas": [{"formula": "Ba3Au4P2", "space_group": "C2/m", "share_of_atoms": 0.6, "formation_energy_eV_per_atom": -0.921, "structure_is_from": "Alexandria"}, {"formula": "Ba2AuP3", "space_group": "P2_1/c", "share_of_atoms": 0.4, "formation_energy_eV_per_atom": -1.027, "structure_is_by_analogy": true}], "energy_above_that_mixture_meV_per_atom": -17}, "notes_on_the_results": {"notes": ["Through its 4 P, Ba shares edges with 3 Au, and corners with 12 Ba (Ba–P–Ba 82 to 131°) and 6 Au. Through its 3 P, Au shares edges with 3 Ba, and corners with 6 Ba and 6 Au (Au–P–Au 114°).", "The crystal lies 59 meV per atom above another structure of this formula, one from the Materials Project in space group P6_3/mmc. That structure has a formation energy of −1.039 eV per atom and 25.3 Å³ per atom, and is listed with 6 atoms in its primitive cell. On its own mesh of k-points, that structure's gap is zero in r²SCAN+rVV10. The Materials Project or the COD lists a sample in that space group.", "No moments survive from a start with parallel spins.", "The band gap is indirect, from M to X. The least direct gap lies at a point near k = (0.48, 0.02, 0.02). Here k is in the reciprocal axes of the conventional cell.", "At its size, the gap in r²SCAN+rVV10 is typically 20 to 40% too narrow, by our tests, and can be under half the real one."], "on_the_method": {"known_error": "On compounds with a large volume per atom in our tests, it missed measured formation enthalpies by 0.06 eV per atom and volumes by 1.7% on average. Its competing phases and elements may have used any of our builds. Put on one zero, their energies agreed within 0.13 meV per atom in nine of ten, but about one magnetic run in fifty ended in another state."}}, "run_times": {"relaxation_and_ground_state": ["The learned potential PET-MAD, first guess at the structure, which DFT may not use (12 atoms): 16 s on 4 vCPUs (Intel Xeon).", "r²SCAN+rVV10 single point, 3 runs (12 atoms): from 14 s (32 k-points, spin-polarised) to 26 s (128 k-points) on 4 vCPUs (Intel Xeon), summing to 56 s.", "r²SCAN+rVV10 relaxation (12 atoms, 54 k-points, 5 steps): 23 s on 4 vCPUs (Intel Xeon).", "r²SCAN+rVV10 single point with band energies (12 atoms, 5×5×5 k-mesh, bands at 35 k-points): 5 s on 16 vCPUs (AMD EPYC).", "r²SCAN+rVV10 single point with band energies, 2 runs (12 atoms, 5×5×5 k-mesh): 24 s (bands at 14 k-points) and 27 s (bands at 15 k-points) on 4 vCPUs (Intel Xeon).", "r²SCAN+rVV10+SOC single point with band energies, 2 runs (12 atoms, 54 k-points): 8 s (with a search for the band edges over many further k-points) and 20 s (bands at 11 k-points) on 16 vCPUs.", "Together these used 19 vCPU-minutes."]}}